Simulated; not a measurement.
{"material": "amorphous SiO₂/largely crystalline HfO₂ with an oxide layer of 75% Sn and 25% W", "family": "dipole layers between amorphous silica and largely crystalline hafnia", "design": {"dopant": "Sn", "codopant": "W", "share": 25}, "added_cations_1e14_per_cm2": {"Sn": 5.44, "W": 1.81}, "method": "Learned potentials made this structure. NEP89 quenched the two films, and PET-MAD relaxed them, and then, with every mass set to 25 u, melted the middle of the stack at 5000 K, held it at 3200 K for 4.5 ps, cooled it to 1400 K in 9 ps and then to 100 K, and relaxed it. r²SCAN at 500 eV (PAW, Γ point, dipole correction) then relaxed it for up to 12 steps, towards 0.12 eV/Å. Atoms tagged 0 stayed where the potentials put them, and those tagged 2 moved as one body. The undoped stacks' and crystalline oxides' values were calculated beforehand in the DFT code, with the same PAW files. A threshold shift is the vacuum step of a blank, which is the same stack with a layer of HfO₂, less this stack's.", "check_against_measurements": "This method missed its check: for six elements, differences between mean shifts were 0.32 V off, where 0.25 was allowed and predicting no change gives 0.44. That supports a large change's direction, and not its size. The other quantities are unchecked. No measured shift was compared for Sn. No measured shift was compared for W.", "limits": "There is no silicon channel, gate metal or fixed charge, and the layer was put at the interface by hand. The potentials have no explicit long-range electrostatics. PET-MAD's energies favour large dipoles more than r²SCAN's do, so it probably exaggerates differences between layers. The slab's free faces can set its gap. The melt's height is fixed by an assumed volume for each oxide, which the added thickness mostly repeats.", "note": "This is one small glass. Its step scatters from glass to glass by 0.6 to 1.2 V, depending on the layer, so only the mean of many is a prediction. A state's shares are as the DFT code divides it among the atoms, and another division would give other shares.", "zero_of_the_shifts": "The blank only adds HfO₂ to HfO₂, which should shift nothing, yet its vacuum step lies 0.26 ± 0.05 V from that of the stack with no layer, for an unknown cause. So the zero of these shifts is unsure by about that much, and those from the blank were mostly more negative than the measured ones. This layer's mean shift is negative from the blank and positive from the stack with no layer, so the calculation doesn't show which way it moves a threshold.", "threshold_shift_of_all_cells_V": {"mean": -0.111, "standard_error": 0.076, "cells": 116, "mean_from_the_stack_with_no_layer": 0.153}, "r2SCAN": {"vacuum_step_hafnia_less_silica_eV": -0.832, "slab_gap_eV": 2.926, "highest_filled_state_shares": {"O": 0.95, "Si": 0.0, "Hf": 0.05, "Sn": 0.0, "W": 0.0}, "lowest_empty_state_shares": {"O": 0.54, "Si": 0.01, "Hf": 0.03, "Sn": 0.3, "W": 0.12}, "threshold_shift_V": -0.858, "largest_force_left_eV_per_angstrom": 0.04, "dopants": {"Sn": {"effective_coordination_number": 5.06, "oxygen_bond_angstrom": 2.035, "share_of_its_oxygens_on_Si": 0.17, "share_of_its_oxygens_on_Hf": 0.5}, "W": {"effective_coordination_number": 3.93, "oxygen_bond_angstrom": 1.799, "share_of_its_oxygens_on_Si": 0.11, "share_of_its_oxygens_on_Hf": 0.22}}, "Si_O_Si_bridges": 44, "oxygens_on_one_Si": 8, "O_O_bonds": 0}, "structure_from_the_learned_potentials": {"cell_angstrom": [10.5, 10.5, 29.0], "elements": "O O O O O O O O O Si O O Si Si O Si Si Si O O O O O O O Si O O O O O Si O O O O O O O O O O Si Si Si O Si O O O Si O O O Si Si O O Si Si Si O Si O Si Si O O Si O Si Si O Hf O O O O O O O Hf Hf O O O Hf Hf O Hf O O O Hf Hf O Hf O O O Hf O O O O O O Hf O O O O Hf O O Hf O Hf Hf O O O O Hf O Hf O O O O O Hf O Hf Hf O Hf Hf O Hf O Hf O O O Sn O O O O Sn O O O Sn O O O Sn O O Sn O O W Sn W O O O", "tags": "10010001001010111010110111011000110111100011001000000010111011111011000022212112122111212112221111111212121121222111112212211211122222122122212211111111111111111111111111", "positions_angstrom": [[4.389, 2.92, 8.482], [7.977, 2.748, 6.651], [0.426, 9.484, 7.234], [4.077, 2.922, 12.465], [2.584, 2.646, 5.524], [4.185, 0.449, 5.985], [9.515, 9.741, 5.047], [1.548, 5.737, 9.595], [2.039, 4.202, 7.55], [7.746, 1.691, 7.847], [0.609, 0.422, 11.446], [6.371, 1.012, 7.39], [3.211, 1.821, 8.925], [0.568, 9.525, 5.607], [5.004, 0.637, 14.211], [5.091, 4.35, 8.987], [1.551, 6.03, 11.18], [9.56, 9.828, 8.021], [6.293, 10.46, 10.131], [1.297, 8.131, 5.11], [8.511, 5.872, 10.011], [3.869, 0.47, 9.516], [8.597, 4.931, 5.41], [9.655, 9.104, 12.268], [7.47, 2.204, 9.349], [5.296, 5.921, 13.666], [0.085, 3.268, 6.022], [8.008, 7.152, 12.113], [4.516, 8.557, 10.441], [8.351, 9.051, 7.266], [9.152, 0.88, 7.851], [5.559, 10.349, 6.643], [6.122, 4.547, 13.074], [0.046, 6.352, 11.623], [2.138, 6.81, 7.285], [2.474, 2.537, 10.227], [9.752, 9.423, 9.572], [6.488, 2.231, 11.734], [2.658, 2.934, 15.639], [9.245, 4.48, 7.994], [2.243, 1.184, 7.676], [7.773, 6.522, 7.361], [8.976, 6.019, 11.543], [3.926, 7.855, 11.814], [9.147, 3.828, 6.485], [1.614, 5.299, 5.227], [5.553, 3.528, 11.96], [8.038, 7.598, 5.024], [1.598, 0.23, 5.274], [6.657, 4.666, 8.62], [1.607, 3.85, 6.032], [4.051, 5.562, 8.544], [10.165, 6.702, 6.39], [6.602, 9.758, 5.503], [7.15, 1.244, 10.624], [1.216, 6.734, 5.95], [2.086, 4.638, 11.85], [3.961, 8.846, 13.101], [4.966, 9.776, 9.469], [2.69, 1.112, 6.107], [8.408, 8.406, 13.061], [2.43, 7.34, 11.46], [9.765, 10.134, 11.025], [7.19, 9.446, 13.128], [2.549, 3.106, 11.749], [8.066, 5.465, 8.541], [1.877, 2.23, 12.956], [8.545, 0.68, 11.144], [8.619, 6.443, 5.988], [5.19, 9.317, 7.875], [2.451, 5.576, 8.298], [8.099, 9.102, 5.654], [5.563, 3.926, 22.159], [4.093, 7.426, 23.546], [2.797, 2.179, 23.921], [6.977, 5.469, 20.178], [5.24, 9.176, 23.972], [1.673, 2.2, 20.364], [9.794, 6.307, 16.977], [8.092, 3.927, 21.969], [4.324, 3.739, 18.296], [6.679, 5.676, 22.449], [1.428, 2.179, 22.446], [4.195, 2.184, 20.156], [8.015, 5.059, 15.215], [8.24, 2.511, 15.495], [1.43, 9.178, 22.444], [3.041, 3.925, 19.846], [10.491, 2.176, 23.973], [6.002, 9.321, 18.181], [6.767, 9.501, 20.038], [2.798, 9.181, 23.918], [2.796, 5.682, 23.92], [4.093, 0.426, 23.549], [8.191, 3.81, 19.879], [6.847, 2.164, 20.276], [2.972, 0.551, 19.85], [9.849, 0.098, 14.861], [1.564, 0.585, 18.426], [4.551, 7.932, 18.856], [0.341, 2.304, 18.784], [2.843, 7.428, 21.961], [1.493, 9.072, 16.476], [5.238, 5.675, 23.971], [5.626, 5.418, 16.9], [8.047, 5.679, 23.925], [9.652, 0.991, 17.778], [5.649, 9.234, 14.336], [0.313, 3.928, 22.159], [6.968, 7.499, 17.849], [0.314, 7.428, 22.158], [10.491, 9.178, 23.972], [9.344, 7.427, 23.551], [9.184, 9.051, 17.076], [4.158, 5.687, 19.991], [5.536, 2.112, 18.597], [1.637, 5.586, 20.2], [2.818, 7.332, 19.829], [4.092, 3.925, 23.549], [8.093, 0.428, 21.967], [1.113, 7.56, 18.685], [8.049, 2.179, 23.926], [8.094, 7.426, 21.967], [8.358, 7.362, 16.272], [9.824, 4.225, 18.807], [6.68, 2.178, 22.451], [1.71, 3.685, 18.268], [9.761, 9.645, 19.847], [6.837, 9.576, 16.046], [2.842, 0.428, 21.963], [5.565, 0.428, 22.159], [9.345, 0.426, 23.55], [0.314, 0.428, 22.155], [1.428, 5.679, 22.445], [0.773, 5.617, 18.086], [5.239, 2.176, 23.976], [6.681, 9.177, 22.449], [8.293, 0.408, 19.831], [5.567, 7.426, 22.158], [9.343, 3.927, 23.553], [8.048, 9.18, 23.924], [0.338, 9.408, 18.22], [2.84, 3.928, 21.965], [10.49, 5.678, 23.974], [4.196, 5.19, 14.587], [3.496, 1.794, 14.337], [6.091, 7.13, 14.399], [0.136, 4.317, 14.711], [7.165, 3.472, 18.182], [7.109, 0.655, 18.023], [6.868, 3.851, 16.266], [5.118, 4.256, 10.603], [9.415, 2.121, 20.199], [9.55, 2.306, 13.24], [8.454, 0.411, 16.246], [2.136, 0.098, 14.268], [5.301, 2.68, 16.28], [8.811, 4.71, 12.508], [3.763, 4.44, 16.401], [2.564, 5.827, 17.19], [8.916, 7.859, 14.471], [0.397, 0.824, 13.384], [1.895, 7.451, 14.318], [4.143, 8.74, 15.799], [9.135, 3.825, 14.119], [5.714, 6.166, 18.778], [2.501, 8.867, 15.05], [4.514, 0.265, 18.48], [4.742, 6.523, 12.243], [2.2, 9.219, 20.295]]}, "structure_after_r2SCAN": {"cell_angstrom": [10.5, 10.5, 29.0], "elements": "O O O O O O O O O Si O O Si Si O Si Si Si O O O O O O O Si O O O O O Si O O O O O O O O O O Si Si Si O Si O O O Si O O O Si Si O O Si Si Si O Si O Si Si O O Si O Si Si O Hf O O O O O O O Hf Hf O O O Hf Hf O Hf O O O Hf Hf O Hf O O O Hf O O O O O O Hf O O O O Hf O O Hf O Hf Hf O O O O Hf O Hf O O O O O Hf O Hf Hf O Hf Hf O Hf O Hf O O O Sn O O O O Sn O O O Sn O O O Sn O O Sn O O W Sn W O O O", "tags": "10010001001010111010110111011000110111100011001000000010111011111011000022212112122111212112221111111212121121222111112212211211122222122122212211111111111111111111111111", "positions_angstrom": [[4.397, 2.93, 8.459], [7.977, 2.748, 6.651], [0.426, 9.484, 7.234], [4.051, 2.931, 12.422], [2.584, 2.646, 5.524], [4.185, 0.449, 5.985], [9.515, 9.741, 5.047], [1.517, 5.713, 9.576], [2.039, 4.202, 7.55], [7.746, 1.691, 7.847], [0.606, 0.42, 11.439], [6.371, 1.012, 7.39], [3.216, 1.84, 8.903], [0.568, 9.525, 5.607], [4.882, 0.617, 14.122], [5.094, 4.355, 8.975], [1.515, 6.01, 11.158], [9.56, 9.828, 8.021], [6.296, 10.474, 10.135], [1.297, 8.131, 5.11], [8.534, 5.857, 9.997], [3.89, 0.506, 9.5], [8.597, 4.931, 5.41], [9.621, 9.113, 12.224], [7.458, 2.218, 9.341], [5.195, 5.976, 13.61], [0.085, 3.268, 6.022], [7.955, 7.186, 12.007], [4.48, 8.575, 10.376], [8.351, 9.051, 7.266], [9.152, 0.88, 7.851], [5.559, 10.349, 6.643], [6.006, 4.565, 13.103], [0.02, 6.336, 11.631], [2.138, 6.81, 7.285], [2.461, 2.56, 10.18], [9.742, 9.429, 9.567], [6.485, 2.263, 11.735], [2.348, 3.015, 15.44], [9.245, 4.48, 7.994], [2.243, 1.184, 7.676], [7.773, 6.522, 7.361], [8.947, 6.03, 11.534], [3.886, 7.864, 11.726], [9.147, 3.828, 6.485], [1.614, 5.299, 5.227], [5.52, 3.543, 11.952], [8.038, 7.598, 5.024], [1.598, 0.23, 5.274], [6.657, 4.666, 8.62], [1.607, 3.85, 6.032], [4.051, 5.562, 8.544], [10.165, 6.702, 6.39], [6.602, 9.758, 5.503], [7.146, 1.268, 10.624], [1.216, 6.734, 5.95], [2.058, 4.628, 11.831], [3.882, 8.85, 13.006], [4.971, 9.804, 9.452], [2.69, 1.112, 6.107], [8.347, 8.432, 12.963], [2.406, 7.313, 11.406], [9.757, 10.159, 11.009], [7.119, 9.465, 13.018], [2.526, 3.099, 11.709], [8.066, 5.465, 8.541], [1.872, 2.2, 12.886], [8.552, 0.723, 11.137], [8.619, 6.443, 5.988], [5.19, 9.317, 7.875], [2.451, 5.576, 8.298], [8.099, 9.102, 5.654], [5.246, 3.854, 21.935], [3.776, 7.354, 23.322], [2.48, 2.107, 23.697], [6.684, 5.418, 19.962], [4.923, 9.104, 23.748], [1.365, 2.159, 20.14], [9.454, 6.295, 16.836], [7.776, 3.855, 21.745], [3.964, 3.469, 17.966], [6.362, 5.604, 22.225], [1.112, 2.107, 22.222], [3.88, 2.11, 20.034], [7.805, 5.071, 15.151], [7.985, 2.508, 15.332], [1.113, 9.106, 22.22], [2.74, 3.842, 19.594], [10.174, 2.104, 23.749], [5.642, 9.288, 17.895], [6.424, 9.462, 19.777], [2.481, 9.108, 23.694], [2.48, 5.61, 23.696], [3.776, 0.354, 23.325], [7.859, 3.74, 19.665], [6.541, 2.093, 20.096], [2.617, 0.484, 19.636], [9.777, 0.155, 14.804], [1.181, 0.55, 18.247], [4.24, 7.89, 18.69], [0.006, 2.267, 18.607], [2.526, 7.356, 21.737], [1.489, 9.002, 16.569], [4.921, 5.603, 23.747], [5.337, 5.348, 16.797], [7.73, 5.607, 23.701], [9.236, 0.975, 17.681], [5.534, 9.256, 14.17], [-0.004, 3.856, 21.935], [6.659, 7.497, 17.642], [-0.003, 7.356, 21.934], [10.174, 9.106, 23.748], [9.027, 7.355, 23.327], [8.987, 9.002, 16.89], [3.876, 5.571, 19.713], [5.216, 1.991, 18.533], [1.352, 5.479, 19.994], [2.496, 7.229, 19.596], [3.775, 3.853, 23.325], [7.776, 0.355, 21.743], [0.713, 7.436, 18.583], [7.732, 2.107, 23.702], [7.778, 7.354, 21.743], [8.041, 7.319, 16.049], [9.463, 4.18, 18.59], [6.363, 2.106, 22.227], [1.36, 3.637, 18.045], [9.433, 9.572, 19.704], [6.716, 9.521, 15.861], [2.526, 0.356, 21.739], [5.248, 0.356, 21.935], [9.029, 0.354, 23.326], [-0.003, 0.355, 21.931], [1.111, 5.607, 22.221], [0.423, 5.546, 17.89], [4.923, 2.104, 23.752], [6.364, 9.105, 22.225], [7.974, 0.337, 19.613], [5.25, 7.354, 21.934], [9.026, 3.855, 23.329], [7.732, 9.108, 23.7], [0.046, 9.293, 18.125], [2.523, 3.856, 21.741], [10.173, 5.606, 23.75], [3.934, 5.428, 14.442], [3.518, 1.931, 14.348], [6.057, 7.126, 14.386], [-0.079, 4.383, 14.872], [6.8, 3.331, 17.959], [6.724, 0.604, 17.802], [6.579, 3.846, 16.077], [5.113, 4.268, 10.589], [9.088, 2.081, 20.026], [9.588, 2.379, 13.252], [8.27, 0.35, 16.067], [2.06, 0.118, 14.341], [4.934, 2.944, 15.562], [8.718, 4.745, 12.513], [3.457, 4.522, 16.19], [2.311, 5.853, 17.145], [8.84, 7.86, 14.36], [0.395, 0.859, 13.367], [1.788, 7.57, 14.284], [4.14, 8.792, 15.784], [9.004, 3.844, 14.126], [5.448, 6.198, 18.616], [2.434, 8.916, 15.102], [4.141, 0.214, 18.277], [4.789, 6.589, 12.146], [1.864, 9.142, 20.021]]}, "run_times": ["melt and quench of 2 cells with the learned potential PET-MAD, 64 runs (170 atoms): 2,104 to 5,144 s each on 4 vCPUs (AMD EPYC, Intel Xeon).", "r²SCAN relaxation, 128 runs (170 atoms): 124 to 938 s each on 16 vCPUs (AMD EPYC, Intel Xeon).", "HSE06 single point, 3 runs (170 atoms): 432 to 1,078 s each on 16 vCPUs (AMD EPYC, Intel Xeon)."]}